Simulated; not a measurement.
{"subject": "A step of wet etching: the Ga–O bond of [Ga(OH)₃–OSi(OH)₃]⁻, attacked in water by HF₂⁻, with 3 further water molecules", "context": "The cluster is a free molecule that stands for one site of a silicate of Ga, with no lattice to hold it. A metal starts with at most four neighbours here, fewer than it has in many solids, and so may react far more easily than its film. Its levels include its uptake of water, which is taken to be fast, so they aren't like for like with a nonmetal's. It can take up only the case's own few waters, which it shares with any second metal, so it may still have too few. The etchant is met in buffered and dilute HF. Clusters and etchants are crossed systematically, so this needn't be a workable etch, and one step's rate isn't a film's etch rate.", "cluster_smiles": "O[Si](O)(O)[O:2][Ga-:1]([OH])([OH])[OH]", "etchant_smiles": "[F-:3].F", "numbered_atoms": "1 is the centre, 2 leaves it, and 3 or an atom like it attacks. Protons on N, O, S and halogens are free to move, so the names are of the starting forms.", "total_charge": -2, "method": {"search": "A learned potential (OrbMol-v2), with a correction for the solvent that we fitted to DFT, searched at random for the complexes, intermediates and saddles, with protons passing directly or by way of the other molecules. It kept only paths on which the named etchant breaks the named bond, though a water may bind the centre too, and which leave the cluster's other bonds whole. So an attack by another of the molecules, on another bond or on a capping group may be faster. It also left out structures with a further bridge to a metal, which can be much lower. Most of that search ran on a quicker network that we taught to copy the potential, which then refined the lowest. A second search tried more of the waters on each metal, and other ways of sharing them and their protons, at the minima and saddles of the likelier paths, and a third did so again at those that then seemed to decide the barrier. DFT converged those that seemed clearly lower, and ωB97M-V chose among them. B3LYP-D4 binds each of a metal's ligands about 10 kJ/mol more weakly than ωB97M-V. That, and its liking for H₃O⁺, were then allowed for in choosing those forms, the paths and the side wells. All structures are closed shells, so no path by way of radicals, or of the solid's own electrons and holes, was searched.", "structures_and_vibrations": "B3LYP-D4 in PySCF, in a C-PCM continuum of water with SMD's radii (but at least 2 Å for metals), then converged the lowest candidates, followed each saddle downhill to both its ends by relaxations in short steps, and gave the vibrations, by differences of its forces. Its basis is def2-SVP on H to F, and def2-TZVP on heavier atoms without the main groups' f functions, with diffuse functions on N, chalcogens and halogens. Every structure, vibration and energy here is from DFT or beyond. ", "energies": "Final energies are single points by PySCF, in the def2-TZVPD basis with density fitting, in SMD's continuum of water at 25 °C, with SMD18's radii for Br and I and at least 2 Å for each metal. Elements past Kr have def2's scalar-relativistic core potentials, and there is no other relativity, no spin–orbit coupling and no counterpoise correction. The second continuum is C-PCM, with 1.2 times the van der Waals radii (1.32 Å for H, and at least 2.4 Å for metals) and no surface tensions. The values in a vacuum are on the same structures. There most ions with two or more negative charges don't bind their last electrons, which only the basis holds in. CCSD(T) is a composite estimate of its basis limit in a vacuum, with ωB97M-V's solvation energy added: Hartree–Fock in quadruple zeta, MP2's correlation extrapolated from triple and quadruple zeta (both by PySCF), and Psi4's DLPNO-CCSD(T) less its local MP2 in triple zeta, with its normal cut-offs, but for a tight one on pairs and looser ones on triples. The bases are jun-cc-pV(n+d)Z for H, B to F and Al to Cl, cc-pwCVnZ for the d block, and aug-cc-pwCVnZ less its highest diffuse shell for the heavier p block, with core potentials from Cu on. The d block's outer cores and the heavier p block's d shells are correlated, and other cores are frozen. On 14 small reactions of ours, the local approximation was 0.014 eV (0.6% of their mean size) from canonical CCSD(T) on average, and at most 0.04 eV (3%), and bound every complex a little too weakly.", "charges_and_bond_orders": "Charges, Wiberg's bond orders (both in intrinsic atomic orbitals) and frontier levels are ωB97M-V's in SMD. Atoms are numbered by their lines in that point's own structure, and angles are in degrees.", "free_energies": "A free energy adds to each method's energy the zero-point and thermal terms of a rigid rotor and harmonic oscillator, with Grimme's free-rotor entropy for soft modes, at 1 mol/L. Each state is the lowest arrangement that was found for it, with no symmetry number or entropy of conformers, so values are for one bond. Changes of conformer and of hydrogen bonds, the moves of protons away from an intermediate's centre or within the reactants' and products' complexes, and a metal's uptake of water are all taken to be fast.", "barriers_and_rates": "The barrier is the largest rise in free energy along the path, from the separate reactants, their complex, or any intermediate that is reached before that rise's top. B3LYP-D4, with estimated thermal terms, judges which minima off the path are so reached. But where such a minimum seemed deep enough to raise the barrier, and its way in lay within about 30 kJ/mol of that top, ωB97M-V at 25 °C settles it for all methods. Every method's barrier is along the path that is lowest by ωB97M-V, which needn't be its own lowest. Rates are Eyring's, with no tunnelling or recrossing. The continuum is that of pure water at 25 °C at every temperature, which is a rough stand-in for a hot or concentrated bath, and its own entropy is counted in the energy. Bringing molecules together costs a gas's entropy here, so a barrier from the separate reactants probably grows too fast with temperature, by roughly 15 kJ/mol in 100 K, and these rates give no reliable activation energy."}, "known_errors": "These calculations missed their check against measurements, in every method. On 31 measured rates of molecules in water, ωB97M-V's barriers are 13 kJ/mol (17%) off on average, which is over a hundredfold in rate. It orders 49 of 53 clearly different pairs of molecules' rates rightly, but its differences are about as far off as the measured ones are large. Against 19 etch rates of Si, Ge and their compounds, each taken as one site's barrier, it's 27 kJ/mol (30%) off, and orders only 16 of 21 clear pairs rightly, so it doesn't predict selectivities. Its 22 activation energies are 30 kJ/mol (51%) too low on average. No molecule tested an oxidation, fluoride's attack on Si, or any bond of Si or Ge but Si–O, and nothing tested HfO₂, ZrO₂, a low-k film or any III–V compound but AlN. For metals, ωB97M-V's barriers are 15 kJ/mol (29%) too low on average for eight exchanges on dissolved Al and Ga. Against nine etch rates of metals' oxides they are 44 (54%) too low, and order only 8 of 14 clear pairs rightly. In our own tests, three new searches in place of the one, with an earlier and less thorough way of following them up, moved 102 barriers by 4 kJ/mol (6%) on average, 13 of them by over 10, and by at most 26. Converging and vibrating the structures again in a triple-zeta basis on every atom moved 21 smaller cases' barriers by 1.2 kJ/mol (1.4%) on average, and by at most 4. The forces leave out the grid's response. Adding it, on a finer grid, moved 34 structures' free energies by 0.3 kJ/mol on average (0.4% of a typical barrier), and by at most 3.", "separate_reactants": {"about": "The zero of every level is the cluster alone at 1 mol/L, and the etchant together with its waters at 1 mol/L, each in the continuum. Its metal has taken up no more water there, so the other levels include any that it then binds. The etchant's waters are arranged as in a further search, for forms with fewer hydrogen bonds, whose softer vibrations lower the free energy. ", "cluster": {"centre": "Ga6", "centre's_charge": 1.35, "centre's_neighbours": [{"atoms": "Ga6–O5", "group": "O(Si), which leaves", "length_ang": 1.871, "bond_order": 0.57, "charge": -1.04, "hydrogen_bonds_accepted": 0}, {"atoms": "Ga6–O7", "group": "OH", "length_ang": 1.88, "bond_order": 0.59, "charge": -0.92, "hydrogen_bonds_accepted": 1, "angle_from_the_leaving_atom": 103}, {"atoms": "Ga6–O8", "group": "OH", "length_ang": 1.855, "bond_order": 0.67, "charge": -0.95, "hydrogen_bonds_accepted": 0, "angle_from_the_leaving_atom": 113}, {"atoms": "Ga6–O9", "group": "OH", "length_ang": 1.853, "bond_order": 0.67, "charge": -0.95, "hydrogen_bonds_accepted": 0, "angle_from_the_leaving_atom": 104}], "highest_filled_eV": -10.573, "lowest_empty_eV": 0.499}, "etchant_with_its_waters": {"molecules": "HF₂⁻ + 3 H₂O", "highest_filled_eV": -11.33, "imaginary_modes_counted_as_real_per_cm": ["52i"]}}, "mechanism": "binding first: the metal takes a new group, beside its waters or in place of one, and the bond breaks afterwards", "lowest_path_found": [{"point": "the reactants' complex", "molecules": "GaSiH₇O₇ + 2 F⁻ + 3 H₂O", "free_energy_at_25_C_kJ_per_mol": {"ωB97M-V": 8.7, "PBE0-D3(BJ)": 2.8, "r²SCAN-D4": -8.0, "LC-ωPBE-D3(BJ)": 12.4, "ωB97M-V in C-PCM": 8.4}, "energy_without_thermal_terms_by_ωB97M-V_kJ_per_mol": -87.0, "centre": "Ga6", "centre's_charge": 1.37, "centre's_neighbours": [{"atoms": "Ga6–O5", "group": "O(Si), which leaves", "length_ang": 1.836, "bond_order": 0.63, "charge": -1.03, "hydrogen_bonds_accepted": 0}, {"atoms": "Ga6–O7", "group": "OH₂", "length_ang": 1.926, "bond_order": 0.48, "charge": -0.75, "hydrogen_bonds_accepted": 0, "angle_from_the_leaving_atom": 109}, {"atoms": "Ga6–O8", "group": "OH", "length_ang": 1.846, "bond_order": 0.67, "charge": -0.9, "hydrogen_bonds_accepted": 1, "angle_from_the_leaving_atom": 112}, {"atoms": "Ga6–O9", "group": "OH", "length_ang": 1.846, "bond_order": 0.67, "charge": -0.9, "hydrogen_bonds_accepted": 1, "angle_from_the_leaving_atom": 107}]}, {"point": "saddle 1", "what": "Between the two ends of its descents, Ga6–F11 forms and H21 moves from F10 to O9.", "unstable_mode_per_cm": "63i", "that_mode_mostly_changes": ["Ga6–F11"], "free_energy_at_25_C_kJ_per_mol": {"ωB97M-V": 28.5, "PBE0-D3(BJ)": 24.7, "r²SCAN-D4": 11.5, "LC-ωPBE-D3(BJ)": 32.2, "ωB97M-V in C-PCM": 23.5}, "energy_without_thermal_terms_by_ωB97M-V_kJ_per_mol": -59.3, "centre": "Ga6", "centre's_charge": 1.33, "centre's_neighbours": [{"atoms": "Ga6–O5", "group": "O(Si), which leaves", "length_ang": 1.846, "bond_order": 0.61, "charge": -1.04, "hydrogen_bonds_accepted": 0}, {"atoms": "Ga6–O7", "group": "OH", "length_ang": 1.844, "bond_order": 0.69, "charge": -0.93, "hydrogen_bonds_accepted": 0, "angle_from_the_leaving_atom": 115}, {"atoms": "Ga6–O8", "group": "OH", "length_ang": 1.86, "bond_order": 0.62, "charge": -0.93, "hydrogen_bonds_accepted": 1, "angle_from_the_leaving_atom": 112}, {"atoms": "Ga6–O9", "group": "OH₂", "length_ang": 1.925, "bond_order": 0.5, "charge": -0.77, "hydrogen_bonds_accepted": 0, "angle_from_the_leaving_atom": 101}, {"atoms": "Ga6–F11", "group": "F", "length_ang": 2.907, "bond_order": 0.08, "charge": -0.7, "hydrogen_bonds_accepted": 3, "angle_from_the_leaving_atom": 83}], "other_changing_bonds": [{"atoms": "O9–H21", "length_ang": 1.173, "bond_order": 0.45}, {"atoms": "F10–H21", "length_ang": 1.176, "bond_order": 0.37}]}, {"point": "intermediate 1", "what": "an intermediate with the bond whole, and a new group other than water on the metal", "molecules": "GaSiH₅O₆F⁻ + F⁻ + 4 H₂O", "free_energy_at_25_C_kJ_per_mol": {"ωB97M-V": 0.6, "PBE0-D3(BJ)": -1.6, "r²SCAN-D4": -13.6, "LC-ωPBE-D3(BJ)": 8.7, "ωB97M-V in C-PCM": -9.4}, "energy_without_thermal_terms_by_ωB97M-V_kJ_per_mol": -100.1, "centre": "Ga6", "centre's_charge": 1.36, "centre's_neighbours": [{"atoms": "Ga6–O5", "group": "O(Si), which leaves", "length_ang": 1.841, "bond_order": 0.61, "charge": -1.03, "hydrogen_bonds_accepted": 0}, {"atoms": "Ga6–O8", "group": "OH", "length_ang": 1.851, "bond_order": 0.66, "charge": -0.91, "hydrogen_bonds_accepted": 1, "angle_from_the_leaving_atom": 106}, {"atoms": "Ga6–O9", "group": "OH", "length_ang": 1.847, "bond_order": 0.66, "charge": -0.93, "hydrogen_bonds_accepted": 1, "angle_from_the_leaving_atom": 116}, {"atoms": "Ga6–F11", "group": "F", "length_ang": 1.854, "bond_order": 0.52, "charge": -0.63, "hydrogen_bonds_accepted": 1, "angle_from_the_leaving_atom": 102}]}, {"point": "saddle 2", "what": "Between the two ends of its descents, Ga6–F10 forms.", "unstable_mode_per_cm": "54i", "that_mode_mostly_changes": ["Ga6–F10"], "free_energy_at_25_C_kJ_per_mol": {"ωB97M-V": 11.9, "PBE0-D3(BJ)": 14.0, "r²SCAN-D4": 0.2, "LC-ωPBE-D3(BJ)": 21.5, "ωB97M-V in C-PCM": 6.1}, "energy_without_thermal_terms_by_ωB97M-V_kJ_per_mol": -82.2, "centre": "Ga6", "centre's_charge": 1.34, "centre's_neighbours": [{"atoms": "Ga6–O5", "group": "O(Si), which leaves", "length_ang": 1.861, "bond_order": 0.58, "charge": -1.02, "hydrogen_bonds_accepted": 1}, {"atoms": "Ga6–O7", "group": "OH", "length_ang": 1.852, "bond_order": 0.64, "charge": -0.91, "hydrogen_bonds_accepted": 1, "angle_from_the_leaving_atom": 114}, {"atoms": "Ga6–O9", "group": "OH", "length_ang": 1.851, "bond_order": 0.66, "charge": -0.91, "hydrogen_bonds_accepted": 1, "angle_from_the_leaving_atom": 112}, {"atoms": "Ga6–F10", "group": "F", "length_ang": 2.803, "bond_order": 0.09, "charge": -0.7, "hydrogen_bonds_accepted": 3, "angle_from_the_leaving_atom": 84}, {"atoms": "Ga6–F11", "group": "F", "length_ang": 1.862, "bond_order": 0.51, "charge": -0.62, "hydrogen_bonds_accepted": 1, "angle_from_the_leaving_atom": 103}]}, {"point": "intermediate 2", "what": "an intermediate with the bond whole, and a new group other than water on the metal", "molecules": "GaSiH₅O₆F₂²⁻ + 4 H₂O", "free_energy_at_25_C_kJ_per_mol": {"ωB97M-V": 1.1, "PBE0-D3(BJ)": 6.2, "r²SCAN-D4": -11.2, "LC-ωPBE-D3(BJ)": 13.8, "ωB97M-V in C-PCM": -3.0}, "energy_without_thermal_terms_by_ωB97M-V_kJ_per_mol": -93.6, "centre": "Ga6", "centre's_charge": 1.31, "centre's_neighbours": [{"atoms": "Ga6–O5", "group": "O(Si), which leaves", "length_ang": 1.904, "bond_order": 0.52, "charge": -1.02, "hydrogen_bonds_accepted": 1}, {"atoms": "Ga6–O7", "group": "OH", "length_ang": 1.871, "bond_order": 0.65, "charge": -0.95, "hydrogen_bonds_accepted": 0, "angle_from_the_leaving_atom": 118}, {"atoms": "Ga6–O9", "group": "OH", "length_ang": 1.889, "bond_order": 0.59, "charge": -0.91, "hydrogen_bonds_accepted": 1, "angle_from_the_leaving_atom": 115}, {"atoms": "Ga6–F10", "group": "F", "length_ang": 1.99, "bond_order": 0.38, "charge": -0.67, "hydrogen_bonds_accepted": 1, "angle_from_the_leaving_atom": 91}, {"atoms": "Ga6–F11", "group": "F", "length_ang": 1.967, "bond_order": 0.4, "charge": -0.65, "hydrogen_bonds_accepted": 1, "angle_from_the_leaving_atom": 91}]}, {"point": "saddle 3", "what": "Between the two ends of its descents, Ga6–O5 breaks.", "unstable_mode_per_cm": "82i", "that_mode_mostly_changes": ["O5–Ga6"], "free_energy_at_25_C_kJ_per_mol": {"ωB97M-V": 36.7, "PBE0-D3(BJ)": 38.3, "r²SCAN-D4": 25.3, "LC-ωPBE-D3(BJ)": 46.3, "ωB97M-V in C-PCM": 29.8}, "energy_without_thermal_terms_by_ωB97M-V_kJ_per_mol": -51.3, "centre": "Ga6", "centre's_charge": 1.39, "centre's_neighbours": [{"atoms": "Ga6–O5", "group": "O(Si), which leaves", "length_ang": 2.858, "bond_order": 0.1, "charge": -1.05, "hydrogen_bonds_accepted": 3}, {"atoms": "Ga6–O7", "group": "OH", "length_ang": 1.837, "bond_order": 0.66, "charge": -0.9, "hydrogen_bonds_accepted": 1, "angle_from_the_leaving_atom": 71}, {"atoms": "Ga6–O9", "group": "OH", "length_ang": 1.859, "bond_order": 0.61, "charge": -0.86, "hydrogen_bonds_accepted": 2, "angle_from_the_leaving_atom": 81}, {"atoms": "Ga6–F10", "group": "F", "length_ang": 1.842, "bond_order": 0.55, "charge": -0.66, "hydrogen_bonds_accepted": 0, "angle_from_the_leaving_atom": 173}, {"atoms": "Ga6–F11", "group": "F", "length_ang": 1.846, "bond_order": 0.52, "charge": -0.62, "hydrogen_bonds_accepted": 1, "angle_from_the_leaving_atom": 80}]}, {"point": "the products' complex", "molecules": "GaH₃O₃F₂²⁻ + SiH₄O₄ + 3 H₂O", "free_energy_at_25_C_kJ_per_mol": {"ωB97M-V": 7.8, "PBE0-D3(BJ)": 10.5, "r²SCAN-D4": -8.4, "LC-ωPBE-D3(BJ)": 19.3, "ωB97M-V in C-PCM": 2.5}, "energy_without_thermal_terms_by_ωB97M-V_kJ_per_mol": -85.4, "centre": "Ga6", "centre's_charge": 1.32, "centre's_neighbours": [{"atoms": "Ga6–O5", "group": "OH(Si), which leaves", "length_ang": 3.782, "bond_order": 0, "charge": -0.97, "hydrogen_bonds_accepted": 0}, {"atoms": "Ga6–O7", "group": "OH", "length_ang": 1.895, "bond_order": 0.57, "charge": -0.89, "hydrogen_bonds_accepted": 1}, {"atoms": "Ga6–O9", "group": "OH", "length_ang": 1.913, "bond_order": 0.53, "charge": -0.84, "hydrogen_bonds_accepted": 2}, {"atoms": "Ga6–F10", "group": "F", "length_ang": 1.944, "bond_order": 0.41, "charge": -0.65, "hydrogen_bonds_accepted": 1}, {"atoms": "Ga6–F11", "group": "F", "length_ang": 1.99, "bond_order": 0.38, "charge": -0.68, "hydrogen_bonds_accepted": 1}, {"atoms": "Ga6–O12", "group": "OH", "length_ang": 1.87, "bond_order": 0.66, "charge": -0.96, "hydrogen_bonds_accepted": 0}]}], "barrier": {"at_25_C_kJ_per_mol": {"ωB97M-V": 36.7, "PBE0-D3(BJ)": 39.9, "r²SCAN-D4": 38.9, "LC-ωPBE-D3(BJ)": 46.3, "ωB97M-V in C-PCM": 39.3}, "range_over_the_methods_kJ_per_mol": 9.6, "that_range_as_percent_of_ωB97M-V's_barrier": 26, "by_ωB97M-V_it_runs": "from the separate reactants to saddle 3", "its_parts_by_ωB97M-V_kJ_per_mol": {"energy_in_a_vacuum": 131.7, "the_continuum": -183.0, "zero_point_energy": 20.9, "thermal_enthalpy": -7.4, "minus_T_times_entropy": 74.5}, "the_same_rise_by_the_structures'_B3LYP-D4_kJ_per_mol": 29.6}, "rates": [{"celsius": 25, "barrier_by_ωB97M-V_kJ_per_mol": 36.7, "log10_of_the_rate_per_second_with_1_mol_per_L_of_etchant": {"ωB97M-V": 6.4, "PBE0-D3(BJ)": 5.8, "r²SCAN-D4": 6.0, "LC-ωPBE-D3(BJ)": 4.7, "ωB97M-V in C-PCM": 5.9}}, {"celsius": 80, "barrier_by_ωB97M-V_kJ_per_mol": 50.0, "log10_of_the_rate_per_second_with_1_mol_per_L_of_etchant": {"ωB97M-V": 5.5, "PBE0-D3(BJ)": 5.2, "r²SCAN-D4": 7.2, "LC-ωPBE-D3(BJ)": 4.1, "ωB97M-V in C-PCM": 6.5}}], "another_path": {"mechanism": "binding first: the metal takes a new group, beside its waters or in place of one, and the bond breaks afterwards", "points": ["the reactants' complex", "saddle 1", "intermediate 1", {"point": "saddle 4", "what": "Between the two ends of its descents, H22 moves from O12 to O5 and H23 moves from F11 to O12.", "unstable_mode_per_cm": "697i", "that_mode_mostly_changes": ["O5–H22", "O12–H22"], "free_energy_at_25_C_kJ_per_mol": {"ωB97M-V": 46.6, "PBE0-D3(BJ)": 38.8, "r²SCAN-D4": 21.0, "LC-ωPBE-D3(BJ)": 50.5, "ωB97M-V in C-PCM": 30.5}, "energy_without_thermal_terms_by_ωB97M-V_kJ_per_mol": -37.1, "centre": "Ga6", "centre's_charge": 1.31, "centre's_neighbours": [{"atoms": "Ga6–O5", "group": "O(Si), which leaves", "length_ang": 2.089, "bond_order": 0.34, "charge": -0.95, "hydrogen_bonds_accepted": 1}, {"atoms": "Ga6–O7", "group": "OH", "length_ang": 1.89, "bond_order": 0.58, "charge": -0.9, "hydrogen_bonds_accepted": 1, "angle_from_the_leaving_atom": 89}, {"atoms": "Ga6–O8", "group": "OH", "length_ang": 1.892, "bond_order": 0.58, "charge": -0.9, "hydrogen_bonds_accepted": 1, "angle_from_the_leaving_atom": 89}, {"atoms": "Ga6–O9", "group": "OH", "length_ang": 1.883, "bond_order": 0.6, "charge": -0.9, "hydrogen_bonds_accepted": 1, "angle_from_the_leaving_atom": 87}, {"atoms": "Ga6–F10", "group": "F", "length_ang": 1.945, "bond_order": 0.44, "charge": -0.71, "hydrogen_bonds_accepted": 0, "angle_from_the_leaving_atom": 179}], "other_changing_bonds": [{"atoms": "O5–H22", "length_ang": 1.225, "bond_order": 0.4}, {"atoms": "F11–H23", "length_ang": 1.389, "bond_order": 0.23}, {"atoms": "O12–H22", "length_ang": 1.196, "bond_order": 0.44}, {"atoms": "O12–H23", "length_ang": 1.049, "bond_order": 0.62}]}, {"point": "intermediate 3", "what": "an intermediate with the bond whole, and a new group other than water on the metal", "molecules": "GaSiH₇O₇F⁻ + F⁻ + 3 H₂O", "free_energy_at_25_C_kJ_per_mol": {"ωB97M-V": 18.8, "PBE0-D3(BJ)": 21.0, "r²SCAN-D4": 5.9, "LC-ωPBE-D3(BJ)": 29.5, "ωB97M-V in C-PCM": 6.4}, "energy_without_thermal_terms_by_ωB97M-V_kJ_per_mol": -73.1, "centre": "Ga6", "centre's_charge": 1.34, "centre's_neighbours": [{"atoms": "Ga6–O5", "group": "OH(Si), which leaves", "length_ang": 2.383, "bond_order": 0.2, "charge": -0.89, "hydrogen_bonds_accepted": 0}, {"atoms": "Ga6–O7", "group": "OH", "length_ang": 1.859, "bond_order": 0.64, "charge": -0.9, "hydrogen_bonds_accepted": 1, "angle_from_the_leaving_atom": 83}, {"atoms": "Ga6–O8", "group": "OH", "length_ang": 1.877, "bond_order": 0.6, "charge": -0.9, "hydrogen_bonds_accepted": 1, "angle_from_the_leaving_atom": 82}, {"atoms": "Ga6–O9", "group": "OH", "length_ang": 1.883, "bond_order": 0.58, "charge": -0.86, "hydrogen_bonds_accepted": 2, "angle_from_the_leaving_atom": 81}, {"atoms": "Ga6–F10", "group": "F", "length_ang": 1.889, "bond_order": 0.5, "charge": -0.68, "hydrogen_bonds_accepted": 0, "angle_from_the_leaving_atom": 179}]}, {"point": "saddle 5", "what": "Between the two ends of its descents, Ga6–O5 breaks.", "unstable_mode_per_cm": "49i", "that_mode_mostly_changes": ["O5–Ga6"], "free_energy_at_25_C_kJ_per_mol": {"ωB97M-V": 30.0, "PBE0-D3(BJ)": 29.7, "r²SCAN-D4": 16.7, "LC-ωPBE-D3(BJ)": 39.7, "ωB97M-V in C-PCM": 15.2}, "energy_without_thermal_terms_by_ωB97M-V_kJ_per_mol": -65.0, "centre": "Ga6", "centre's_charge": 1.35, "centre's_neighbours": [{"atoms": "Ga6–O5", "group": "OH(Si), which leaves", "length_ang": 2.56, "bond_order": 0.15, "charge": -0.91, "hydrogen_bonds_accepted": 0}, {"atoms": "Ga6–O7", "group": "OH", "length_ang": 1.871, "bond_order": 0.61, "charge": -0.89, "hydrogen_bonds_accepted": 1, "angle_from_the_leaving_atom": 78}, {"atoms": "Ga6–O8", "group": "OH", "length_ang": 1.877, "bond_order": 0.58, "charge": -0.86, "hydrogen_bonds_accepted": 2, "angle_from_the_leaving_atom": 81}, {"atoms": "Ga6–O9", "group": "OH", "length_ang": 1.855, "bond_order": 0.64, "charge": -0.9, "hydrogen_bonds_accepted": 1, "angle_from_the_leaving_atom": 80}, {"atoms": "Ga6–F10", "group": "F", "length_ang": 1.876, "bond_order": 0.51, "charge": -0.68, "hydrogen_bonds_accepted": 0, "angle_from_the_leaving_atom": 178}]}, "the products' complex"], "barrier_at_25_C_kJ_per_mol": {"ωB97M-V": 46.6, "PBE0-D3(BJ)": 40.4, "r²SCAN-D4": 34.6, "LC-ωPBE-D3(BJ)": 50.5, "ωB97M-V in C-PCM": 39.9}}, "net_reaction": {"about": "That bond's reaction with the neutral reagent, between separate molecules in the continuum with no explicit water, each at 1 mol/L but for water, which is pure. Against eight measured equilibria, ωB97M-V's net reactions are 28 kJ/mol (109%) too favourable for the four in which HF replaces a borate's OH, and 6 (47%) off on average for the rest. Against the NBS tables (Wagman et al., J. Phys. Chem. Ref. Data 11, Suppl. 2, 1982), ωB97M-V in SMD hydrates a lone HF 14 kJ/mol (43%) too weakly, and a water 4 kJ/mol (16%) too strongly, which by itself makes the side with HF too high.", "smiles": "F + O[Si](O)(O)[O][Ga-]([OH])([OH])[OH] >> O[Si](O)(O)O + [OH][Ga-]([OH])([OH])[F]", "free_energy_at_25_C_kJ_per_mol": {"ωB97M-V": -33.8, "PBE0-D3(BJ)": -31.8, "r²SCAN-D4": -33.3, "LC-ωPBE-D3(BJ)": -34.6, "CCSD(T)": -31.0, "ωB97M-V in C-PCM": -31.0}, "energy_without_thermal_terms_by_ωB97M-V_kJ_per_mol": -15.7}, "starts_in_the_search": 10141, "doubts": ["With a charge of -2, the continuum's errors are likely to be much larger than usual."], "series": ["[M(OH)₃–OSi(OH)₃]⁻, in which what changes is the element M", "[Ga(OH)₃–OSi(OH)₃]⁻ with each etchant"], "structures_ang": {"the separate cluster": ["O -0.783 2.256 2.008", "Si 0.260 1.248 1.227", "O 1.456 1.156 2.360", "O 0.829 1.956 -0.146", "O -0.393 -0.178 0.868", "Ga -0.419 -1.133 -0.741", "O 0.209 0.119 -1.994", "O 0.760 -2.565 -0.740", "O -2.202 -1.585 -0.971", "H -1.606 2.482 1.551", "H 2.235 0.626 2.135", "H 0.693 1.386 -0.953", "H 0.920 -0.241 -2.544", "H 0.363 -3.350 -0.335", "H -2.322 -2.179 -1.726"], "the reactants' complex": ["O -0.083 -1.490 2.200", "Si -0.394 0.117 2.149", "O -1.920 0.423 1.628", "O -0.354 0.578 3.735", "O 0.703 0.912 1.274", "Ga 1.408 0.873 -0.421", "O 0.170 -0.032 -1.587", "O 1.441 2.545 -1.201", "O 2.960 -0.122 -0.328", "F 0.165 -2.489 -1.590", "F -2.194 0.572 -0.957", "O -1.319 3.144 -1.181", "O -2.444 -2.167 -1.005", "O 1.743 -2.482 0.499", "H 0.618 -1.854 1.590", "H -2.057 0.491 0.643", "H -0.685 1.464 3.944", "H 0.206 -1.069 -1.602", "H 1.955 3.181 -0.682", "H 3.411 -0.191 -1.182", "H -0.794 0.219 -1.389", "H -1.688 2.236 -1.100", "H -0.345 3.007 -1.194", "H -1.502 -2.374 -1.212", "H -2.461 -1.186 -0.987", "H 2.309 -1.714 0.250", "H 1.153 -2.590 -0.295"], "saddle 1": ["O -1.934 0.461 0.844", "Si -1.568 -0.536 -0.410", "O -2.224 0.059 -1.797", "O -2.325 -1.982 -0.215", "O 0.035 -0.728 -0.526", "Ga 1.470 0.420 -0.351", "O 2.778 -0.132 0.825", "O 0.934 2.200 -0.278", "O 2.333 0.215 -2.060", "F 1.163 1.017 -3.933", "F 0.146 1.122 2.140", "O -0.734 2.255 -2.470", "O 0.447 -1.304 2.967", "O -1.616 -2.941 2.242", "H -1.146 0.757 1.397", "H -1.765 0.880 -2.116", "H -2.137 -2.403 0.662", "H 2.539 0.138 1.724", "H 0.539 2.272 0.612", "H 3.240 0.556 -2.082", "H 1.763 0.618 -3.004", "H -0.090 1.853 -3.098", "H -0.203 2.348 -1.638", "H 0.342 -0.355 2.658", "H 1.214 -1.633 2.475", "H -0.886 -2.330 2.528", "H -2.314 -2.826 2.904"], "intermediate 1": ["O 2.654 1.158 -0.051", "Si 1.294 0.714 0.760", "O 0.138 1.849 0.453", "O 1.734 0.722 2.342", "O 0.776 -0.752 0.329", "Ga -0.303 -1.436 -0.995", "O -2.142 -1.181 2.022", "O 0.832 -2.044 -2.325", "O -1.607 -0.295 -1.633", "F -2.261 1.003 0.617", "F -1.170 -2.820 -0.115", "O -0.174 -0.561 3.801", "O -0.157 1.890 -2.410", "O 2.197 0.406 -2.686", "H 2.627 0.915 -1.010", "H -0.821 1.549 0.556", "H 1.070 0.297 2.944", "H -2.212 -0.343 1.480", "H 0.355 -2.302 -3.128", "H -1.982 0.187 -0.855", "H -1.845 -1.860 1.385", "H -0.897 -0.806 3.162", "H -0.609 -0.017 4.475", "H -0.734 1.093 -2.276", "H 0.023 2.152 -1.484", "H 1.817 -0.502 -2.630", "H 1.397 0.982 -2.726"], "saddle 2": ["O 1.111 2.234 -0.090", "Si 0.396 1.327 -1.247", "O 1.366 1.458 -2.576", "O -1.059 1.953 -1.685", "O 0.264 -0.216 -0.768", "Ga -0.322 -0.984 0.821", "O -1.237 0.188 1.927", "O 2.558 -1.922 -0.742", "O 0.931 -2.148 1.529", "F 1.388 0.883 2.025", "F -1.645 -2.160 0.244", "O -2.949 1.414 0.184", "O -3.816 -1.035 -0.859", "O 3.703 -0.021 1.154", "H 1.254 1.750 0.787", "H 1.014 1.133 -3.417", "H -1.795 1.808 -1.030", "H -0.516 0.747 2.276", "H 1.905 -1.270 -1.068", "H 1.508 -1.658 2.135", "H -3.026 -1.501 -0.497", "H -2.359 1.047 0.893", "H -3.357 0.610 -0.210", "H 2.105 -2.241 0.072", "H -3.699 -1.059 -1.821", "H 3.439 -0.653 0.456", "H 2.839 0.315 1.507"], "intermediate 2": ["O 1.472 1.686 1.433", "Si 0.004 0.925 1.429", "O -1.171 2.015 1.779", "O -0.094 -0.147 2.667", "O -0.202 0.224 -0.018", "Ga 1.055 -0.681 -1.126", "O 1.111 -0.219 -2.938", "O -1.716 1.582 -1.799", "O 2.142 -1.951 -0.247", "F 2.442 0.699 -0.768", "F -0.263 -2.090 -1.508", "O 0.768 -2.611 1.987", "O -1.609 3.818 -0.232", "O -1.484 -3.273 0.468", "H 1.995 1.427 0.629", "H -1.309 2.738 1.118", "H 0.250 -1.063 2.475", "H 0.491 -0.790 -3.414", "H -1.183 1.579 -2.608", "H 2.967 -1.512 0.004", "H -0.823 4.342 -0.447", "H -0.064 -2.933 1.570", "H 1.340 -2.394 1.199", "H -1.184 1.045 -1.153", "H -1.639 3.104 -0.918", "H -2.233 -2.713 0.722", "H -1.063 -2.806 -0.304"], "saddle 3": ["O -2.340 -0.026 2.842", "Si -1.831 0.300 1.299", "O -3.204 0.242 0.362", "O -1.299 1.859 1.446", "O -0.709 -0.653 0.693", "Ga -0.115 0.461 -1.871", "O 0.875 -1.068 -1.637", "O 3.472 -0.148 -1.381", "O 0.196 1.959 -0.815", "F 0.334 0.986 -3.579", "F -1.931 0.186 -2.059", "O 2.505 1.576 0.654", "O 1.591 -0.706 1.938", "O -1.564 -3.030 -0.115", "H -2.772 -0.880 2.988", "H -2.972 0.180 -0.588", "H -0.721 2.084 0.675", "H 0.627 -1.391 -0.753", "H 3.290 0.514 -0.679", "H 0.182 2.769 -1.348", "H 2.082 -1.454 1.568", "H 1.697 1.785 0.128", "H 2.234 0.789 1.185", "H 2.582 -0.550 -1.524", "H 0.699 -0.715 1.460", "H -1.658 -2.944 -1.075", "H -1.251 -2.127 0.187"], "the products' complex": ["O -2.307 -3.147 -0.372", "Si -1.666 -1.635 -0.459", "O -2.034 -1.172 -1.981", "O -0.048 -1.743 -0.213", "O -2.354 -0.667 0.656", "Ga 0.647 1.593 1.097", "O -0.897 0.987 2.013", "O 1.074 -1.871 2.457", "O 1.438 0.420 -0.190", "F -0.508 2.335 -0.280", "F 1.777 0.726 2.487", "O 1.406 3.270 1.426", "O 1.659 0.620 -2.848", "O -1.045 1.229 -2.599", "H -2.291 -3.589 0.490", "H -1.703 -0.267 -2.252", "H 0.510 -0.904 -0.258", "H -0.616 0.530 2.819", "H -1.774 -0.027 1.193", "H 2.248 0.059 0.201", "H 1.631 0.548 -1.852", "H -0.124 1.007 -2.870", "H 2.071 3.178 2.124", "H 0.639 -1.943 1.585", "H 1.820 -0.283 -3.158", "H 1.355 -0.926 2.501", "H -0.908 1.669 -1.719"], "saddle 4": ["O -0.431 -3.475 -0.321", "Si -0.377 -2.009 -1.081", "O 1.071 -2.044 -1.835", "O -1.633 -1.906 -2.125", "O -0.468 -0.762 -0.031", "Ga -1.308 1.137 -0.264", "O -1.760 1.112 1.571", "O -2.569 0.395 -1.462", "O 0.390 1.724 -0.828", "F -2.050 2.920 -0.492", "F 3.421 -0.359 0.744", "O 1.219 -0.770 1.705", "O 0.321 1.282 3.177", "O 2.449 0.205 -1.600", "H -1.280 -3.740 0.060", "H 1.612 -1.198 -1.803", "H -2.109 -1.022 -2.026", "H -2.321 1.883 1.739", "H -2.983 1.090 -1.993", "H 0.344 2.663 -1.057", "H 0.997 -0.009 2.309", "H 0.391 -0.755 0.843", "H 2.170 -0.585 1.302", "H -0.490 1.289 2.579", "H 0.797 2.101 2.972", "H 2.894 0.014 -0.727", "H 1.702 0.818 -1.356"], "intermediate 3": ["O -1.455 0.170 2.802", "Si -1.013 -0.779 1.558", "O -2.243 -0.859 0.471", "O -0.597 -2.229 2.178", "O 0.319 -0.238 0.729", "Ga 1.020 -1.632 -1.071", "O 2.399 -0.392 -1.193", "O 1.115 -2.901 0.308", "O -0.706 -1.213 -1.695", "F 1.528 -2.746 -2.510", "F 0.003 2.258 0.198", "O 2.521 2.289 -0.693", "O -1.796 2.715 1.996", "O -1.049 1.490 -2.148", "H -1.655 1.122 2.590", "H -1.879 -1.033 -0.439", "H 0.058 -2.677 1.563", "H 2.970 -0.633 -1.937", "H 1.154 -3.793 -0.066", "H -0.928 -1.767 -2.459", "H 1.610 2.419 -0.342", "H 2.529 1.321 -0.895", "H 0.269 0.733 0.470", "H -1.464 3.359 2.639", "H -1.088 2.650 1.295", "H -0.687 1.851 -1.305", "H -0.935 0.517 -2.044"], "saddle 5": ["O -2.931 1.407 0.784", "Si -2.066 0.140 0.236", "O -3.011 -0.676 -0.818", "O -1.608 -0.778 1.522", "O -0.702 0.546 -0.596", "Ga 0.492 -1.516 -1.531", "O -1.142 -1.585 -2.442", "O 0.429 -1.999 0.282", "O 1.701 -0.200 -2.029", "F 1.312 -3.049 -2.236", "F 0.558 2.443 0.531", "O 2.410 -0.805 1.793", "O -1.326 3.082 2.154", "O 2.831 1.271 -0.029", "H -2.437 2.046 1.368", "H -2.447 -1.110 -1.524", "H -0.839 -1.348 1.251", "H -1.243 -2.449 -2.867", "H 0.537 -2.958 0.365", "H 2.384 -0.591 -2.594", "H 2.646 -0.045 1.213", "H 1.698 -1.259 1.283", "H -0.140 1.277 -0.182", "H -1.099 2.759 3.039", "H -0.529 2.875 1.581", "H 2.032 1.798 0.229", "H 2.491 0.724 -0.783"]}, "run_times": ["search by a learned potential (OrbMol-v2) plus a model of solvation (27 atoms): 779 s on 32 vCPUs (Intel Xeon).", "convergence of saddles, with the descents to their ends, by B3LYP-D4 in C-PCM water, in PySCF, 7 runs (27 atoms): 341 to 836 s each on 16 vCPUs (AMD EPYC, Intel Xeon).", "relaxation of the lowest candidates by B3LYP-D4 in C-PCM water, in PySCF, 8 runs (27 atoms): 63 to 632 s each on 16 vCPUs (AMD EPYC, Intel Xeon).", "search by a learned potential (OrbMol-v2) plus a model of solvation, 5 runs (12 to 27 atoms): 123 to 2,374 s each on 16 vCPUs (AMD EPYC, Intel Xeon).", "vibrations by B3LYP-D4 in C-PCM water, in PySCF, 13 runs (27 atoms): 493 to 1,087 s each on 32 vCPUs (AMD EPYC, Intel Xeon).", "def2-TZVPD single points in PySCF, in four functionals in SMD water, and in ωB97M-V also in C-PCM and a vacuum, 16 runs (27 atoms): 588 to 1,176 s each on 8 vCPUs (AMD EPYC, Intel Xeon).", "relaxation of the lowest candidates by B3LYP-D4 in C-PCM water, in PySCF (15 atoms): 169 s on 8 vCPUs (AMD EPYC).", "vibrations by B3LYP-D4 in C-PCM water, in PySCF (15 atoms): 215 s on 16 vCPUs (AMD EPYC).", "relaxation of the lowest candidates by B3LYP-D4 in C-PCM water, in PySCF, 7 runs (2 to 12 atoms): 12 to 130 s each on 4 vCPUs (AMD EPYC, Intel Xeon).", "vibrations by B3LYP-D4 in C-PCM water, in PySCF, 6 runs (2 to 12 atoms): 7 to 189 s each on 4 vCPUs (AMD EPYC, Intel Xeon).", "def2-TZVPD single points in PySCF, in four functionals in SMD water, and in ωB97M-V also in C-PCM and a vacuum, 6 runs (2 to 15 atoms): 11 to 310 s each on 4 vCPUs (AMD EPYC, Intel Xeon).", "search by a learned potential (OrbMol-v2) plus a model of solvation, 3 runs (2 to 9 atoms): 11 to 208 s each on 4 vCPUs (AMD EPYC)."]}